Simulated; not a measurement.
{"formula": "CaAl2Ge2O8", "space_group": "P-3", "property": "dielectric response", "method": {"name": "r²SCAN perturbation theory, at 0 K", "program": "dft", "known_error": "In our tests against measurements, in r²SCAN, electronic permittivities of main-group and closed-shell compounds were typically 4% too high (65 crystals), and static ones under 20 were 4% off (85, mostly measured at room temperature)."}, "notes": ["The indices and the reflectance, at normal incidence, hold well below the gap and above the vibrations, and the polarisability is by Clausius and Mossotti's relation. A single permittivity is a mean over directions, and the single index and the reflectance follow from the mean electronic permittivity. The principal indices are listed lowest first, and the birefringence is their spread.", "Tensors have x along a and y in the plane of a and b, and a Born tensor is that of the atom at its site's listed position, with a row for each direction of the field. An element's sites are numbered in the structure's order.", "The listed frequencies are harmonic, at Γ and transverse, with each degenerate set given once. Stability away from Γ wasn't calculated.", "The remaining notes are on the crystal's structure and ground state.", "The gap in r²SCAN is typically 20 to 30% too narrow, by our tests."], "structure": {"cell": {"a": 5.232, "c": 7.496}, "sites": [["Ca", "1a", 0, 0, 0], ["Al", "2d", "1/3", "2/3", 0.2737], ["Ge", "2d", "1/3", "2/3", 0.727], ["O", "2d", "1/3", "2/3", 0.5005], ["O", "6g", 0.0009, 0.3747, 0.8121]], "relaxed_in": "r²SCAN", "starting_structure": "a calculated one, made by putting other elements into a structure from the Materials Project or the Crystallography Open Database and relaxing it with the learned potential PET-OMat"}, "values": {"static_permittivity": 6.9, "electronic_permittivity": 2.7, "ionic_permittivity": 4.2, "refractive_index": 1.64, "principal_refractive_indices": [1.643, 1.644, 1.644], "birefringence": 0.001, "reflectance_below_the_gap": 0.059, "electronic_polarisability_Å3_per_formula_unit": 15.4, "static_permittivity_tensor": [[7.44, 0, 0], [0, 7.44, 0], [0, 0, 5.83]], "electronic_permittivity_tensor": [[2.7, 0, 0], [0, 2.7, 0], [0, 0, 2.7]], "born_charges_e": [{"site": "Ca", "mean": 2.51, "tensor": [[2.48, 0.13, 0], [-0.13, 2.48, 0], [0, 0, 2.56]]}, {"site": "Al", "mean": 2.68, "tensor": [[2.66, -0.21, 0], [0.21, 2.66, 0], [0, 0, 2.73]]}, {"site": "Ge", "mean": 3.15, "tensor": [[3.12, 0.04, 0], [-0.04, 3.12, 0], [0, 0, 3.21]]}, {"site": "O1", "mean": -1.71, "tensor": [[-1.17, 0.01, 0], [-0.01, -1.17, 0], [0, 0, -2.8]]}, {"site": "O2", "mean": -1.79, "tensor": [[-2.09, -0.36, -0.1], [-0.42, -1.81, 0.32], [-0.12, 0.34, -1.47]]}], "infrared_active_frequencies_cm-1": [133, 191, 230, 284, 295, 389, 445, 561, 618, 766, 827, 1080], "permittivity_that_each_adds": [0.77, 1.08, 0.54, 0.04, 0.38, 0.17, 0.05, 0.3, 0.33, 0.42, 0.0, 0.11], "other_optical_frequencies_cm-1": [98, 174, 198, 303, 330, 402, 415, 626, 700, 765, 805, 1025], "highest_polar_longitudinal_frequency_cm-1": 1152}, "measured": ["Measured on CaAl2(GeO4)2 (phase not stated): refractive index 1.647 (at 589 nm, greatest principal value).", "Measured on CaAl2(GeO4)2 (phase not stated): refractive index 1.641 (at 589 nm, least principal value)."], "ground_state": {"method": "r²SCAN", "program": "dft", "energy_above_hull_meV_per_atom": 42, "magnetic_order": "none"}, "notes_on_the_results": {"notes": ["Of the 4.20 that the ions add to the mean permittivity, 1.08 comes from the vibration at 191 cm⁻¹ (kinetic energy 83% Ca and 12% O), 0.77 from that at 133 cm⁻¹ (98% O) and 0.54 from that at 230 cm⁻¹ (73% Ca and 25% O). The polar vibrations' mean frequency, weighted by what each adds and taken over inverse squares, is 213 cm⁻¹.", "The lowest optical vibration's kinetic energy is 48% Ge, 37% O and 15% Al, and the highest one's 86% O.", "The structure's symmetry forbids piezoelectricity."]}, "run_times": {"this_property": ["r²SCAN DFPT Γ-point phonons, permittivity and Born charges with their ground state (13 atoms, 48 k-points, further k-points of its own for the field's response): 30 s on 4 vCPUs (AMD EPYC 9R45)."]}}